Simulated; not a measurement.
{"series": "Core levels after adsorption of OHx on amorphous SiO₂ with 4.1 Si–CH₃ per nm²", "what_changes": "the number of H", "about": "These values are gathered from the members' own records, and the series may have further members that aren't given here. A pair of members is compared in the methods that have both. The methods disagree on it if two put it in opposite orders, each by more than any stated margin, and it's otherwise too close to tell if one is within that margin. Signs are counted likewise. A percentage is null where the mean size is within the margin. Agreement between methods doesn't show that they're right.", "quantities": [{"quantity": "O 1s binding energy from the clean face's vacuum level, in eV", "methods_and_checks": ["Plane-wave PAW DFT in VASP 6.6.1, as the difference of total energies with and without a core hole, corrected on a surface for the hole's periodic images. Each functional takes the same structure, which r²SCAN+rVV10 in our DFT code relaxed, mostly from a learned potential's proposal. Each element's binding energies are tied to one measured line, so the functionals' agreement on their size shows little, and it's their changes between members that test them. The runs have a frozen core, and on our test molecules r²SCAN's 2p shifts of Al, Si, P and S were on average 6 to 7% larger than all-electron PySCF's, by up to 0.6 eV, and some metals' were off by as large a share or more. A small shift whose initial- and final-state parts nearly cancel can be off by a larger one. A member with unlike atoms of an element gives the sort that its note names. Unless the quantity names an element, that atom can be of another element from one member to the next, as the one that binds comes first. Outside metals each face has its own zero, its vacuum level, so a change of binding energy between faces includes that of their potentials, and spectra wouldn't show it as it stands. Members can differ in their site and coverage, and their own records have the known errors."], "members": [{"member": "O", "note": "1s of O, bonded to O and Si of the surface; its own record has a doubt; its sort is unchecked against measurements. Its energy was slow to settle, probably as electrons drifted into a level that the hole pulls down, so every functional's value may include some or all of that transfer.", "HSE06": 538.23, "PBEsol": 538.17}, {"member": "OH", "note": "1s of O in OH, bonded to H, and to Si of the surface; its sort is unchecked against measurements", "r²SCAN": 537.39, "HSE06": 537.37, "PBEsol": 537.36}]}, {"quantity": "shift from the substrate's own line, of a surface atom that the species has changed, in eV", "methods_and_checks": ["Plane-wave PAW DFT in VASP 6.6.1, as the difference of total energies with and without a core hole, corrected on a surface for the hole's periodic images. Each functional takes the same structure, which r²SCAN+rVV10 in our DFT code relaxed, mostly from a learned potential's proposal. Each element's binding energies are tied to one measured line, so the functionals' agreement on their size shows little, and it's their changes between members that test them. The runs have a frozen core, and on our test molecules r²SCAN's 2p shifts of Al, Si, P and S were on average 6 to 7% larger than all-electron PySCF's, by up to 0.6 eV, and some metals' were off by as large a share or more. A small shift whose initial- and final-state parts nearly cancel can be off by a larger one. A member with unlike atoms of an element gives the sort that its note names. Unless the quantity names an element, that atom can be of another element from one member to the next, as the one that binds comes first. Outside metals each face has its own zero, its vacuum level, so a change of binding energy between faces includes that of their potentials, and spectra wouldn't show it as it stands. Members can differ in their site and coverage, and their own records have the known errors."], "members": [{"member": "O", "note": "2p3/2 of surface Si bonded to 2 O and C, and to O of the species; its sort is unchecked against measurements", "r²SCAN": -0.71, "HSE06": -0.67, "PBEsol": -0.63}, {"member": "OH", "note": "2p3/2 of surface Si bonded to 2 O and C, and to O of the species; its sort is unchecked against measurements", "r²SCAN": -0.91, "HSE06": -0.9, "PBEsol": -0.82}], "agreement": {"margin": 0.1, "all methods": {"on_each_member's_sign": {"agree": 2, "disagree": 0}, "on_each_pair's_order": {"agree": 1, "disagree": 0}}, "HSE06 against r²SCAN": {"on_each_member's_sign": {"agree": 2, "disagree": 0}, "on_each_pair's_order": {"agree": 1, "disagree": 0}, "mean_difference": 0.025, "mean_absolute_difference_as_percent_of_the_mean_size": 3.1, "mean_absolute_difference_in_changes_between_members_as_percent_of_their_mean_size": 15.0}, "PBEsol against r²SCAN": {"on_each_member's_sign": {"agree": 2, "disagree": 0}, "on_each_pair's_order": {"agree": 1, "disagree": 0}, "mean_difference": 0.085, "mean_absolute_difference_as_percent_of_the_mean_size": 10.5, "mean_absolute_difference_in_changes_between_members_as_percent_of_their_mean_size": 5.0}}}]}